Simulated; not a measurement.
{"formula": "Ag4SnP10", "space_group": "R3m", "property": "electric field gradients and quadrupole couplings", "method": {"name": "r²SCAN", "program": "dft", "known_error": "In our tests on 74 crystals, 83 quadrupole couplings of various elements lay typically 10% from the measured ones, and within 25% four times in five, though small ones can be far off."}, "notes": ["The gradients are for atoms at rest. Vzz is the tensor's principal value of largest size. A site's number counts its element's sites in the structure's order.", "Spin–orbit coupling is left out, which can move the gradients at and beside Sn. In our tests it moved some heavy elements' by next to nothing, and Bi's in Bi₂Se₃ by over half.", "At Sn, P1, P2, P3 and P4, a coarser mesh of k-points may change the gradient by up to a quarter, or by 0.04 × 10²¹ V/m² where it is small."], "values": {"sites": {"Ag1": {"Vzz_1e21_V_per_m2": -2.37, "asymmetry": 0.0, "Vzz_axis": "along c (towards a neighbouring P)"}, "Ag2": {"Vzz_1e21_V_per_m2": 5.71, "asymmetry": 0.74, "Vzz_axis": "at 50° to its shortest bond (to P)"}, "Sn": {"Vzz_1e21_V_per_m2": -11.8, "asymmetry": 0.0}, "P1": {"Vzz_1e21_V_per_m2": -6.93, "asymmetry": 0.0}, "P2": {"Vzz_1e21_V_per_m2": -6.21, "asymmetry": 0.69}, "P3": {"Vzz_1e21_V_per_m2": -8.94, "asymmetry": 0.72}, "P4": {"Vzz_1e21_V_per_m2": -7.94, "asymmetry": 0.22}}}, "structure": {"cell": {"a": 7.491, "c": 18.731}, "sites": [["Ag", "3a", 0, 0, 0], ["Ag", "9b", 0.1359, 0.8641, 0.463], ["Sn", "3a", 0, 0, 0.5859], ["P", "3a", 0, 0, 0.1308], ["P", "9b", 0.1544, 0.8456, 0.329], ["P", "9b", 0.1745, 0.8255, 0.8341], ["P", "9b", 0.1746, 0.8254, 0.9504]], "relaxed_in": "r²SCAN", "starting_structure": "a calculated one, made by putting other elements into a structure from the Materials Project or the Crystallography Open Database and relaxing it with the learned potential PET-OMat"}, "ground_state": {"method": "r²SCAN", "program": "dft", "energy_above_hull_meV_per_atom": 5, "magnetic_order": "none"}, "notes_on_the_results": {"notes": ["By Löwdin's projections, Ag1's d orbitals hold 9.77 electrons, and dxy + dx²−y² − (dxz + dyz)/2 − dz² is 0.00, with z along the axis of Vzz; Ag2's d orbitals hold 9.80 electrons, and dxy + dx²−y² − (dxz + dyz)/2 − dz² is 0.00, with z along the axis of Vzz. These counts move charge from anions to cations, so they compare only between sites with like neighbours, and to about 0.03 electron. A positive imbalance makes Vzz more positive, but uneven p orbitals, which aren't counted, often outweigh it."]}, "run_times": {"this_property": ["r²SCAN single point with electric field gradients, 2 runs (15 atoms): 10 s (7×7×7 k-mesh) and 21 s (9×9×9 k-mesh) on 16 vCPUs (AMD EPYC).", "r²SCAN single point (15 atoms, 7×7×7 k-mesh): 14 s on 16 vCPUs (AMD EPYC).", "Together these used 12 vCPU-minutes."]}}